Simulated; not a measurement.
{"formula": "Pd6Cu5In", "space_group": "Cmmm", "property": "optical response and colour of a metal", "method": {"name": "r²SCAN", "program": "dft", "known_error": "In our tests on 21 metals, its reflectance near 633 nm missed the measured one by 4 percentage points in the median, but by 19 to 28 in copper, TiN and AuAl₂, and in an earlier test by 38 in VN."}, "notes": ["The spectrum is that of independent particles, without local fields or spin–orbit coupling. The free electrons' damping isn't calculated, but taken as 0.1 eV. The transitions between bands are smeared by 0.1 eV, and their lifetimes, which would smooth peaks and dips, are left out.", "A reflectance is a flat surface's at normal incidence, and the colour is that of its mirror reflection in daylight. They and ε are means over polarisations. The film is free-standing and has that mean ε, and the sunlight is AM1.5G. The sphere is far smaller than the wavelength, and a value for a range is a mean over photon energy.", "r²SCAN puts the filled d bands of Cu too high, so any transitions from them begin too low, in a true metal by some tenths of an eV.", "The lowest plasmon is taken as the first energy at which ε₁ rises through zero with an ε₂ under 2, or under 5 if that zero is sharp."], "values": {"unscreened_plasma_energy_of_free_electrons_eV": 5.45, "least_unscreened_plasma_energy_over_polarisations_eV": 5.38, "polarisation_of_plasmon_and_onset": "none, as they are those of the mean ε", "lowest_plasmon_eV": null, "interband_onset_eV": null, "reflectance_percent": {"450 nm": 55, "550 nm": 61, "633 nm": 65, "650 nm": 65}, "permittivity_at_633_nm": {"ε1": -9.9, "ε2": 18}, "interband_ε2": {"0.5 eV": 22, "0.75 eV": 25, "1 eV": 36, "1.25 eV": 33, "1.5 eV": 29, "2 eV": 17, "3 eV": 9.5, "5 eV": 5.6}, "plasmonic_quality_−ε1/ε2_at_633_nm": 0.53, "colour_CIELAB": {"L*": 82, "a*": 1, "b*": 6, "C*": 6}, "sunlight_absorbed_by_an_opaque_piece_percent": 36, "daylight_through_a_10_nm_film_percent": 27, "width_of_hyperbolic_range_eV": 0.0, "absorption_of_a_small_sphere_in_water_um2_per_um3": {"400 to 700 nm": 20, "700 to 1350 nm": 4.5}, "mean_interband_ε2_from_800_to_2500_nm": 30}, "structure": {"cell": {"a": 4.275, "b": 12.815, "c": 6.074}, "sites": [["Pd", "4k", 0, 0, 0.2394], ["Pd", "8n", 0, 0.3296, 0.2437], ["Cu", "2b", 0.5, 0, 0], ["Cu", "4i", 0, 0.1654, 0], ["Cu", "4j", 0, 0.1687, 0.5], ["In", "2c", 0.5, 0, 0.5]], "relaxed_in": "r²SCAN", "starting_structure": "a calculated one from the Open Quantum Materials Database"}, "ground_state": {"method": "r²SCAN", "program": "dft", "energy_above_hull_meV_per_atom": 0, "magnetic_order": "none"}, "notes_on_the_results": {"notes": ["The free electrons' plasma energy is 5.45 eV (5.5 along a, 5.4 along b and 5.5 along c). The mean ε₁ first rises through zero at 6.71 eV, but with an ε₂ of 3.1 that is too damped to count as a plasmon. With such a loss a zero counts only if its width is under a fifth of its energy, and this one's width is 3.99 eV. The mean ε has no plasmon up to 24 eV.", "Up to 8 eV, the mean ε₂ of the transitions between bands has a local peak of 36 at 1.1 eV. It is already over 1 at 0.3 eV, the lowest energy that is looked at, so no onset is given.", "The absorption of a small sphere of it in water has no strong, clear peak between 0.5 and 5 eV, but rises to 69 μm² per μm³ by 5 eV. The sphere's plasmon needs ε₁ near −3.5 and a small ε₂.", "From 4.89 eV to 5.08 eV, ε₁ is negative for one polarisation and positive for another, and that is the widest of several such stretches. But to count as hyperbolic it has to be larger in size than ε₂ in both, and no such range is 0.05 eV wide. Within that stretch it comes nearest at 5.00 eV, where ε is 0.08 + 5.5i along a, 0.13 + 5.4i along b and −0.42 + 6.0i along c."]}, "run_times": {"this_property": ["r²SCAN single point with independent-particle optics (12 atoms, 360 k-points, 180-point k-mesh for the optics, 192 bands, k·p interpolation between the k-points): 3.5 min on 4 vCPUs (AMD EPYC)."]}}